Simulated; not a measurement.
{"material": "amorphous Al₀.₆Ga₀.₄O₁.₅ on 4H-SiC", "family": "amorphous insulators on GaN and silicon carbide", "design": {"channel": "4H-SiC", "host": "Al", "guest": "Ga", "share": 0.4, "nitrogen": 0}, "what": "one periodic stack of amorphous Al₀.₆Ga₀.₄O₁.₅ and 4H-SiC(0001), with two interfaces", "formula": "Al28Ga18C120H24O81Si120", "method": "Quenched from the melt with the learned potential PET-MAD, and partly relaxed in r²SCAN with the channel's inner planes held. The barriers use this stack's line-up, HSE06 edges for the channel, and dielectric-dependent PBE0 edges for the vibrating glass. The channel is two mirrored halves, whose backs are capped with hydrogen and face each other across a gap.", "check_against_measurements": {"summary": "Barriers for holes were compared with 18 photoemission values from three groups, mostly of simple oxides on GaN. A change of insulator within one group's values was 0.63 eV off, against 1.03 eV for predicting no change, but among the metal oxides alone it was hardly better than predicting no change. Barriers for electrons failed the same check (1.6 eV off, no better than no change), and oxynitrides, the interface's own dipole and the other properties are unchecked.", "properties": {"barrier for holes": {"bar": "missed, with an error in a change of 0.63 eV, where 0.5 was allowed and predicting no change gives 1.03", "least_change_taken_as_resolved": "0.65 eV"}}, "failed": {"barrier for electrons": "an error in a change of 1.63 eV, against a bar of 0.50 and 1.60 for predicting no change"}}, "known_limit": "Against 12 measured cases on GaN and SiC, ten of this method's conduction edges were within about 0.8 eV, as often high as low. MgO's was about 3 eV too low, and that of an oxide of Al and Ti 1.5 eV too high. So a change in the barrier for electrons between insulators was no better than predicting none.", "caveats": ["By our own rule, a cell is partly crystallised if its cations' strongest Bragg peak is over half a perfect crystal's. Glassy ones have 0.15 to 0.4 of it, and some lie between.", "The hybrid's gaps of these glasses can miss those of real films by about 2 eV either way. Silica's is 9.9 eV against a measured 8.9 (Afanas'ev and Stesmans, 2000), and MgO's barriers on GaN are 2.3 eV for holes and 0.1 for electrons, against a measured 1.2 and 2.8 (Supardan and colleagues, 2019)."], "against_photoemission": "This very pair wasn't compared. In the check's Al₂O₃ on 4H-SiC, the insulator's conduction edge over the channel's valence edge is 0.82 eV below one group's measured value, and the barrier for holes is 0.71 eV above one group's measured value. This design may miss by another amount.", "quench_ps": 13.8, "partly_crystallised": false, "strongest_bragg_peak_of_the_cations": 0.288, "barriers_ev": {"electrons": -0.248, "holes": 3.196}, "r2scan_gap_at_one_k_point_ev": 2.262, "largest_force_left_ev_angstrom": 0.071, "structure_from_learned_potential": {"lattice_angstrom": [[9.228, 5.328, 0.0], [-9.228, 5.328, 0.0], [0.0, 0.0, 45.074]], "sites_fractional": [["Si", 0.9956, 0.4971, 0.6096], ["Si", 0.1649, 0.8339, 0.6077], ["Si", 0.0027, 0.0009, 0.6068], ["Si", 0.1629, 0.3345, 0.6078], ["Si", 0.3331, 0.6692, 0.6095], ["Si", 0.3348, 0.1707, 0.607], ["Si", 0.5016, 0.4978, 0.6095], ["Si", 0.6693, 0.8364, 0.6089], ["Si", 0.4991, 0.9992, 0.6075], ["Si", 0.6631, 0.329, 0.6079], ["Si", 0.8328, 0.6641, 0.6085], ["Si", 0.834, 0.1666, 0.608], ["C", 0.1634, 0.6651, 0.595], ["C", 0.3323, 0.0005, 0.594], ["C", 0.1673, 0.1693, 0.5936], ["C", 0.3333, 0.5012, 0.5957], ["C", 0.5002, 0.8334, 0.5943], ["C", 0.5012, 0.333, 0.5932], ["C", 0.6672, 0.6673, 0.5951], ["C", 0.836, 0.002, 0.5939], ["C", 0.6663, 0.1648, 0.5943], ["C", 0.8306, 0.4968, 0.5946], ["C", 0.9986, 0.8322, 0.594], ["C", 0.9979, 0.3344, 0.5939], ["Si", 0.1658, 0.666, 0.5527], ["Si", 0.3331, 1.0, 0.5521], ["Si", 0.1668, 0.1674, 0.5519], ["Si", 0.3336, 0.5005, 0.553], ["Si", 0.4999, 0.833, 0.5525], ["Si", 0.5004, 0.3335, 0.5519], ["Si", 0.6666, 0.6667, 0.5529], ["Si", 0.8337, 0.0004, 0.5522], ["Si", 0.6665, 0.1662, 0.5522], ["Si", 0.8328, 0.4994, 0.5525], ["Si", 0.9995, 0.8328, 0.5521], ["Si", 0.9996, 0.3337, 0.5522], ["C", 0.1667, 0.5, 0.5383], ["C", 0.3333, 0.8333, 0.5383], ["C", 0.1667, 1.0, 0.5383], ["C", 0.3333, 0.3333, 0.5383], ["C", 0.5, 0.6667, 0.5383], ["C", 0.5, 0.1667, 0.5383], ["C", 0.6667, 0.5, 0.5383], ["C", 0.8333, 0.8333, 0.5383], ["C", 0.6667, 1.0, 0.5383], ["C", 0.8333, 0.3333, 0.5383], ["C", 0.0, 0.6667, 0.5383], ["C", 0.0, 0.1667, 0.5383], ["Si", 0.1667, 0.5, 0.4963], ["Si", 0.3333, 0.8333, 0.4963], ["Si", 0.1667, 1.0, 0.4963], ["Si", 0.3333, 0.3333, 0.4963], ["Si", 0.5, 0.6667, 0.4963], ["Si", 0.5, 0.1667, 0.4963], ["Si", 0.6667, 0.5, 0.4963], ["Si", 0.8333, 0.8333, 0.4963], ["Si", 0.6667, 1.0, 0.4963], ["Si", 0.8333, 0.3333, 0.4963], ["Si", 0.0, 0.6667, 0.4963], ["Si", 0.0, 0.1667, 0.4963], ["C", 0.1667, 0.6667, 0.4823], ["C", 0.3333, 0.0, 0.4823], ["C", 0.1667, 0.1667, 0.4823], ["C", 0.3333, 0.5, 0.4823], ["C", 0.5, 0.8333, 0.4823], ["C", 0.5, 0.3333, 0.4823], ["C", 0.6667, 0.6667, 0.4823], ["C", 0.8333, 0.0, 0.4823], ["C", 0.6667, 0.1667, 0.4823], ["C", 0.8333, 0.5, 0.4823], ["C", 0.0, 0.8333, 0.4823], ["C", 0.0, 0.3333, 0.4823], ["Si", 0.1667, 0.6667, 0.4404], ["Si", 0.3333, 0.0, 0.4404], ["Si", 0.1667, 0.1667, 0.4404], ["Si", 0.3333, 0.5, 0.4404], ["Si", 0.5, 0.8333, 0.4404], ["Si", 0.5, 0.3333, 0.4404], ["Si", 0.6667, 0.6667, 0.4404], ["Si", 0.8333, 0.0, 0.4404], ["Si", 0.6667, 0.1667, 0.4404], ["Si", 0.8333, 0.5, 0.4404], ["Si", 0.0, 0.8333, 0.4404], ["Si", 0.0, 0.3333, 0.4404], ["C", 1.0, 0.5, 0.4266], ["C", 0.1667, 0.8333, 0.4266], ["C", 0.0, 0.0, 0.4266], ["C", 0.1667, 0.3333, 0.4266], ["C", 0.3333, 0.6667, 0.4266], ["C", 0.3333, 0.1667, 0.4266], ["C", 0.5, 0.5, 0.4266], ["C", 0.6667, 0.8333, 0.4266], ["C", 0.5, 1.0, 0.4266], ["C", 0.6667, 0.3333, 0.4266], ["C", 0.8333, 0.6667, 0.4266], ["C", 0.8333, 0.1667, 0.4266], ["Si", 1.0, 0.5, 0.3845], ["Si", 0.1667, 0.8333, 0.3845], ["Si", 0.0, 0.0, 0.3845], ["Si", 0.1667, 0.3333, 0.3845], ["Si", 0.3333, 0.6667, 0.3845], ["Si", 0.3333, 0.1667, 0.3845], ["Si", 0.5, 0.5, 0.3845], ["Si", 0.6667, 0.8333, 0.3845], ["Si", 0.5, 1.0, 0.3845], ["Si", 0.6667, 0.3333, 0.3845], ["Si", 0.8333, 0.6667, 0.3845], ["Si", 0.8333, 0.1667, 0.3845], ["C", 0.1667, 0.6667, 0.3705], ["C", 0.3333, 0.0, 0.3705], ["C", 0.1667, 0.1667, 0.3705], ["C", 0.3333, 0.5, 0.3705], ["C", 0.5, 0.8333, 0.3705], ["C", 0.5, 0.3333, 0.3705], ["C", 0.6667, 0.6667, 0.3705], ["C", 0.8333, 0.0, 0.3705], ["C", 0.6667, 0.1667, 0.3705], ["C", 0.8333, 0.5, 0.3705], ["C", 0.0, 0.8333, 0.3705], ["C", 0.0, 0.3333, 0.3705], ["H", 0.1667, 0.6667, 0.3468], ["H", 0.3333, 0.0, 0.3468], ["H", 0.1667, 0.1667, 0.3468], ["H", 0.3333, 0.5, 0.3468], ["H", 0.5, 0.8333, 0.3468], ["H", 0.5, 0.3333, 0.3468], ["H", 0.6667, 0.6667, 0.3468], ["H", 0.8333, 0.0, 0.3468], ["H", 0.6667, 0.1667, 0.3468], ["H", 0.8333, 0.5, 0.3468], ["H", 0.0, 0.8333, 0.3468], ["H", 0.0, 0.3333, 0.3468], ["Si", 0.9985, 0.499, 0.9996], ["Si", 0.1665, 0.8357, 0.0], ["Si", 0.9966, 0.9985, 0.0003], ["Si", 0.1665, 0.3335, 0.0002], ["Si", 0.3343, 0.6685, 0.0011], ["Si", 0.3349, 0.1678, 0.9997], ["Si", 0.5025, 0.5026, 0.0006], ["Si", 0.6658, 0.8349, 0.0003], ["Si", 0.4999, 0.0015, 0.0004], ["Si", 0.6649, 0.3291, 0.9993], ["Si", 0.8286, 0.6626, 0.998], ["Si", 0.8412, 0.1689, 0.9974], ["C", 0.1664, 0.6674, 0.0132], ["C", 0.3338, 0.0024, 0.0143], ["C", 0.1664, 0.1659, 0.0134], ["C", 0.334, 0.5006, 0.0138], ["C", 0.4988, 0.8339, 0.0148], ["C", 0.4999, 0.3344, 0.0137], ["C", 0.6667, 0.6679, 0.0139], ["C", 0.8332, 0.001, 0.0137], ["C", 0.6711, 0.1662, 0.0129], ["C", 0.8313, 0.4984, 0.0132], ["C", 0.9963, 0.8309, 0.0132], ["C", 0.0018, 0.3346, 0.0139], ["Si", 0.1666, 0.6669, 0.0556], ["Si", 0.3335, 0.0006, 0.0559], ["Si", 0.1666, 0.1663, 0.0556], ["Si", 0.3335, 0.5001, 0.056], ["Si", 0.4997, 0.8336, 0.0562], ["Si", 0.5, 0.3334, 0.0558], ["Si", 0.667, 0.6669, 0.0558], ["Si", 0.8333, 0.0005, 0.0556], ["Si", 0.6682, 0.1667, 0.0552], ["Si", 0.8328, 0.4997, 0.0553], ["Si", 0.9988, 0.8326, 0.0554], ["Si", 0.9997, 0.3332, 0.0556], ["C", 0.1667, 0.5, 0.0697], ["C", 0.3333, 0.8333, 0.0697], ["C", 0.1667, 1.0, 0.0697], ["C", 0.3333, 0.3333, 0.0697], ["C", 0.5, 0.6667, 0.0697], ["C", 0.5, 0.1667, 0.0697], ["C", 0.6667, 0.5, 0.0697], ["C", 0.8333, 0.8333, 0.0697], ["C", 0.6667, 1.0, 0.0697], ["C", 0.8333, 0.3333, 0.0697], ["C", 0.0, 0.6667, 0.0697], ["C", 0.0, 0.1667, 0.0697], ["Si", 0.1667, 0.5, 0.1117], ["Si", 0.3333, 0.8333, 0.1117], ["Si", 0.1667, 1.0, 0.1117], ["Si", 0.3333, 0.3333, 0.1117], ["Si", 0.5, 0.6667, 0.1117], ["Si", 0.5, 0.1667, 0.1117], ["Si", 0.6667, 0.5, 0.1117], ["Si", 0.8333, 0.8333, 0.1117], ["Si", 0.6667, 1.0, 0.1117], ["Si", 0.8333, 0.3333, 0.1117], ["Si", 0.0, 0.6667, 0.1117], ["Si", 0.0, 0.1667, 0.1117], ["C", 0.1667, 0.6667, 0.1257], ["C", 0.3333, 0.0, 0.1257], ["C", 0.1667, 0.1667, 0.1257], ["C", 0.3333, 0.5, 0.1257], ["C", 0.5, 0.8333, 0.1257], ["C", 0.5, 0.3333, 0.1257], ["C", 0.6667, 0.6667, 0.1257], ["C", 0.8333, 0.0, 0.1257], ["C", 0.6667, 0.1667, 0.1257], ["C", 0.8333, 0.5, 0.1257], ["C", 0.0, 0.8333, 0.1257], ["C", 0.0, 0.3333, 0.1257], ["Si", 0.1667, 0.6667, 0.1676], ["Si", 0.3333, 0.0, 0.1676], ["Si", 0.1667, 0.1667, 0.1676], ["Si", 0.3333, 0.5, 0.1676], ["Si", 0.5, 0.8333, 0.1676], ["Si", 0.5, 0.3333, 0.1676], ["Si", 0.6667, 0.6667, 0.1676], ["Si", 0.8333, 0.0, 0.1676], ["Si", 0.6667, 0.1667, 0.1676], ["Si", 0.8333, 0.5, 0.1676], ["Si", 0.0, 0.8333, 0.1676], ["Si", 0.0, 0.3333, 0.1676], ["C", 1.0, 0.5, 0.1814], ["C", 0.1667, 0.8333, 0.1814], ["C", 0.0, 0.0, 0.1814], ["C", 0.1667, 0.3333, 0.1814], ["C", 0.3333, 0.6667, 0.1814], ["C", 0.3333, 0.1667, 0.1814], ["C", 0.5, 0.5, 0.1814], ["C", 0.6667, 0.8333, 0.1814], ["C", 0.5, 1.0, 0.1814], ["C", 0.6667, 0.3333, 0.1814], ["C", 0.8333, 0.6667, 0.1814], ["C", 0.8333, 0.1667, 0.1814], ["Si", 1.0, 0.5, 0.2234], ["Si", 0.1667, 0.8333, 0.2234], ["Si", 0.0, 0.0, 0.2234], ["Si", 0.1667, 0.3333, 0.2234], ["Si", 0.3333, 0.6667, 0.2234], ["Si", 0.3333, 0.1667, 0.2234], ["Si", 0.5, 0.5, 0.2234], ["Si", 0.6667, 0.8333, 0.2234], ["Si", 0.5, 1.0, 0.2234], ["Si", 0.6667, 0.3333, 0.2234], ["Si", 0.8333, 0.6667, 0.2234], ["Si", 0.8333, 0.1667, 0.2234], ["C", 0.1667, 0.6667, 0.2374], ["C", 0.3333, 0.0, 0.2374], ["C", 0.1667, 0.1667, 0.2374], ["C", 0.3333, 0.5, 0.2374], ["C", 0.5, 0.8333, 0.2374], ["C", 0.5, 0.3333, 0.2374], ["C", 0.6667, 0.6667, 0.2374], ["C", 0.8333, 0.0, 0.2374], ["C", 0.6667, 0.1667, 0.2374], ["C", 0.8333, 0.5, 0.2374], ["C", 0.0, 0.8333, 0.2374], ["C", 0.0, 0.3333, 0.2374], ["H", 0.1667, 0.6667, 0.2612], ["H", 0.3333, 0.0, 0.2612], ["H", 0.1667, 0.1667, 0.2612], ["H", 0.3333, 0.5, 0.2612], ["H", 0.5, 0.8333, 0.2612], ["H", 0.5, 0.3333, 0.2612], ["H", 0.6667, 0.6667, 0.2612], ["H", 0.8333, 0.0, 0.2612], ["H", 0.6667, 0.1667, 0.2612], ["H", 0.8333, 0.5, 0.2612], ["H", 0.0, 0.8333, 0.2612], ["H", 0.0, 0.3333, 0.2612], ["O", 0.9785, 0.4768, 0.6465], ["O", 0.6684, 0.3116, 0.7468], ["O", 0.9549, 0.4979, 0.8111], ["O", 0.4991, 0.5857, 0.8361], ["O", 0.7233, 0.4113, 0.8507], ["Al", 0.8016, 0.12, 0.7863], ["O", 0.9732, 0.6706, 0.6942], ["O", 0.4882, 0.9982, 0.6445], ["O", 0.8679, 0.8753, 0.6888], ["O", 0.5986, 0.4183, 0.9166], ["O", 0.1382, 0.1168, 0.9176], ["Al", 0.5103, 0.6419, 0.7509], ["O", 0.1723, 0.8422, 0.6449], ["O", 0.4915, 0.9871, 0.9644], ["Al", 0.8318, 0.1914, 0.8917], ["O", 0.3513, 0.9263, 0.8617], ["Ga", 0.8093, 0.9998, 0.669], ["Al", 0.1558, 0.2571, 0.7816], ["Al", 0.6612, 0.7696, 0.8253], ["O", 0.0169, 0.299, 0.9119], ["Al", 0.3163, 0.0238, 0.708], ["O", 0.1651, 0.2624, 0.7423], ["O", 0.6704, 0.8727, 0.858], ["O", 0.3036, 0.4123, 0.799], ["O", 0.1649, 0.1009, 0.792], ["O", 0.6427, 0.3092, 0.9638], ["O", 0.3139, 0.7007, 0.817], ["O", 0.8411, 0.3394, 0.6908], ["Al", 0.331, 0.8895, 0.7679], ["Ga", 0.8062, 0.7901, 0.724], ["O", 0.6537, 0.1057, 0.873], ["O", 0.3315, 0.5851, 0.7383], ["Ga", 0.8265, 0.3146, 0.7321], ["Al", 0.9611, 0.4183, 0.9302], ["O", 0.4626, 0.2527, 0.8156], ["Ga", 0.0025, 0.8251, 0.67], ["Ga", 0.628, 0.9697, 0.7305], ["O", 0.0873, 0.5659, 0.9052], ["O", 0.99, 0.1649, 0.6881], ["Al", 0.1676, 0.5847, 0.7286], ["O", 0.5039, 0.9363, 0.7598], ["O", 0.5081, 0.4803, 0.6444], ["O", 0.137, 0.3197, 0.6443], ["Al", 0.3222, 0.5499, 0.8266], ["Ga", 0.9892, 0.3564, 0.8277], ["O", 0.8043, 0.6475, 0.9623], ["O", 0.4729, 0.466, 0.7382], ["O", 0.2654, 0.9894, 0.7469], ["O", 0.1656, 0.8449, 0.9644], ["Ga", 0.1696, 0.4562, 0.8902], ["Al", 0.0585, 0.7063, 0.8915], ["Al", 0.5003, 0.2488, 0.9385], ["Al", 0.7202, 0.0515, 0.8415], ["Al", 0.2883, 0.0973, 0.8191], ["O", 0.3207, 0.8664, 0.6983], ["Al", 0.7747, 0.6556, 0.7851], ["O", 0.8754, 0.1783, 0.9617], ["O", 0.8668, 0.6139, 0.8868], ["O", 0.6534, 0.3154, 0.645], ["Al", 0.2546, 0.8069, 0.8343], ["O", 0.2753, 0.9306, 0.8039], ["O", 0.3309, 0.6908, 0.6452], ["Al", 0.0243, 0.5979, 0.7773], ["O", 0.6506, 0.8354, 0.9645], ["O", 0.975, 0.7356, 0.7817], ["O", 0.6748, 0.4691, 0.7957], ["Al", 0.2922, 0.416, 0.7182], ["O", 0.9998, 0.0055, 0.9634], ["O", 0.7987, 0.1334, 0.7474], ["O", 0.9568, 0.9478, 0.7465], ["O", 0.0195, 0.0032, 0.6435], ["Al", 0.6609, 0.5906, 0.9369], ["Al", 0.6795, 0.862, 0.8977], ["Al", 0.0079, 0.3453, 0.6714], ["O", 0.8278, 0.0364, 0.9087], ["O", 0.996, 0.4969, 0.9639], ["Al", 0.5035, 0.8433, 0.9496], ["O", 0.1662, 0.448, 0.8492], ["Ga", 0.052, 0.0959, 0.7191], ["O", 0.477, 0.1732, 0.6918], ["O", 0.6633, 0.4637, 0.6898], ["O", 0.8969, 0.2057, 0.8539], ["Ga", 0.2305, 0.0632, 0.8887], ["O", 0.5001, 0.5077, 0.9628], ["O", 0.3393, 0.1655, 0.9626], ["O", 0.3363, 0.1877, 0.6433], ["O", 0.6365, 0.7979, 0.7305], ["O", 0.8334, 0.1687, 0.6449], ["O", 0.338, 0.5037, 0.9067], ["Ga", 0.331, 0.4956, 0.9459], ["O", 0.1933, 0.711, 0.7592], ["Ga", 0.0941, 0.9305, 0.7693], ["O", 0.9931, 0.2476, 0.7947], ["Ga", 0.4781, 0.9978, 0.8912], ["O", 0.213, 0.1035, 0.8519], ["Al", 0.9839, 0.1316, 0.9354], ["O", 0.6064, 0.6748, 0.7858], ["O", 0.5195, 0.87, 0.9113], ["Al", 0.655, 0.3147, 0.8163], ["Ga", 0.4945, 0.4475, 0.8083], ["O", 0.802, 0.332, 0.9078], ["O", 0.1579, 0.0297, 0.6946], ["O", 0.6682, 0.7097, 0.9113], ["O", 0.3255, 0.3243, 0.6893], ["Al", 0.8444, 0.5161, 0.6731], ["Al", 0.3297, 0.8382, 0.6612], ["O", 0.7131, 0.1865, 0.811], ["Ga", 0.1479, 0.9808, 0.9438], ["O", 0.1461, 0.4577, 0.6997], ["Al", 0.49, 0.3421, 0.6695], ["O", 0.3519, 0.6711, 0.9633], ["O", 0.738, 0.9613, 0.8079], ["Ga", 0.6283, 0.1596, 0.6716], ["O", 0.6705, 0.0305, 0.6921], ["O", 0.079, 0.7173, 0.8513], ["O", 0.6832, 0.855, 0.6442], ["O", 0.1766, 0.3404, 0.9636], ["O", 0.1379, 0.8787, 0.9067], ["O", 0.7624, 0.63, 0.7452], ["Al", 0.7282, 0.4302, 0.8905], ["O", 0.8557, 0.6596, 0.6446], ["Ga", 0.1761, 0.1799, 0.6641], ["Ga", 0.8765, 0.6142, 0.8435], ["Ga", 0.6304, 0.4415, 0.7299], ["O", 0.4207, 0.1215, 0.9083], ["O", 0.8024, 0.7192, 0.8242], ["O", 0.9918, 0.4735, 0.7477]]}, "structure_after_r2scan": {"lattice_angstrom": [[9.228, 5.328, 0.0], [-9.228, 5.328, 0.0], [0.0, 0.0, 45.074]], "sites_fractional": [["Si", 0.997, 0.4993, 0.6097], ["Si", 0.1646, 0.834, 0.6074], ["Si", 0.0035, 0.0026, 0.6063], ["Si", 0.1635, 0.336, 0.6076], ["Si", 0.3334, 0.6693, 0.6091], ["Si", 0.3347, 0.1716, 0.6069], ["Si", 0.5027, 0.4989, 0.6094], ["Si", 0.67, 0.8369, 0.609], ["Si", 0.4983, 0.9986, 0.6069], ["Si", 0.6624, 0.3291, 0.6079], ["Si", 0.8331, 0.6649, 0.6085], ["Si", 0.8326, 0.1673, 0.6078], ["C", 0.1639, 0.6659, 0.5948], ["C", 0.3319, 0.001, 0.5941], ["C", 0.1676, 0.1707, 0.5935], ["C", 0.3342, 0.5017, 0.5957], ["C", 0.5008, 0.8335, 0.5942], ["C", 0.5012, 0.3336, 0.5931], ["C", 0.6677, 0.6681, 0.5952], ["C", 0.8362, 0.003, 0.594], ["C", 0.6653, 0.1651, 0.5942], ["C", 0.8306, 0.4973, 0.595], ["C", 0.9987, 0.8329, 0.594], ["C", 0.9978, 0.3353, 0.5942], ["Si", 0.1657, 0.666, 0.5526], ["Si", 0.333, 0.0, 0.552], ["Si", 0.167, 0.1678, 0.5518], ["Si", 0.3338, 0.5006, 0.5529], ["Si", 0.5002, 0.833, 0.5524], ["Si", 0.5005, 0.3335, 0.5519], ["Si", 0.6667, 0.6668, 0.5529], ["Si", 0.8337, 0.0005, 0.5521], ["Si", 0.6663, 0.1662, 0.5521], ["Si", 0.8326, 0.4992, 0.5526], ["Si", 0.9994, 0.8328, 0.552], ["Si", 0.9995, 0.3339, 0.5523], ["C", 0.1667, 0.5, 0.5383], ["C", 0.3333, 0.8333, 0.5383], ["C", 0.1667, 1.0, 0.5383], ["C", 0.3333, 0.3333, 0.5383], ["C", 0.5, 0.6667, 0.5383], ["C", 0.5, 0.1667, 0.5383], ["C", 0.6667, 0.5, 0.5383], ["C", 0.8333, 0.8333, 0.5383], ["C", 0.6667, 1.0, 0.5383], ["C", 0.8333, 0.3333, 0.5383], ["C", 0.0, 0.6667, 0.5383], ["C", 0.0, 0.1667, 0.5383], ["Si", 0.1667, 0.5, 0.4963], ["Si", 0.3333, 0.8333, 0.4963], ["Si", 0.1667, 1.0, 0.4963], ["Si", 0.3333, 0.3333, 0.4963], ["Si", 0.5, 0.6667, 0.4963], ["Si", 0.5, 0.1667, 0.4963], ["Si", 0.6667, 0.5, 0.4963], ["Si", 0.8333, 0.8333, 0.4963], ["Si", 0.6667, 1.0, 0.4963], ["Si", 0.8333, 0.3333, 0.4963], ["Si", 0.0, 0.6667, 0.4963], ["Si", 0.0, 0.1667, 0.4963], ["C", 0.1667, 0.6667, 0.4823], ["C", 0.3333, 0.0, 0.4823], ["C", 0.1667, 0.1667, 0.4823], ["C", 0.3333, 0.5, 0.4823], ["C", 0.5, 0.8333, 0.4823], ["C", 0.5, 0.3333, 0.4823], ["C", 0.6667, 0.6667, 0.4823], ["C", 0.8333, 0.0, 0.4823], ["C", 0.6667, 0.1667, 0.4823], ["C", 0.8333, 0.5, 0.4823], ["C", 0.0, 0.8333, 0.4823], ["C", 0.0, 0.3333, 0.4823], ["Si", 0.1667, 0.6667, 0.4404], ["Si", 0.3333, 0.0, 0.4404], ["Si", 0.1667, 0.1667, 0.4404], ["Si", 0.3333, 0.5, 0.4404], ["Si", 0.5, 0.8333, 0.4404], ["Si", 0.5, 0.3333, 0.4404], ["Si", 0.6667, 0.6667, 0.4404], ["Si", 0.8333, 0.0, 0.4404], ["Si", 0.6667, 0.1667, 0.4404], ["Si", 0.8333, 0.5, 0.4404], ["Si", 0.0, 0.8333, 0.4404], ["Si", 0.0, 0.3333, 0.4404], ["C", 1.0, 0.5, 0.4266], ["C", 0.1667, 0.8333, 0.4266], ["C", 0.0, 0.0, 0.4266], ["C", 0.1667, 0.3333, 0.4266], ["C", 0.3333, 0.6667, 0.4266], ["C", 0.3333, 0.1667, 0.4266], ["C", 0.5, 0.5, 0.4266], ["C", 0.6667, 0.8333, 0.4266], ["C", 0.5, 1.0, 0.4266], ["C", 0.6667, 0.3333, 0.4266], ["C", 0.8333, 0.6667, 0.4266], ["C", 0.8333, 0.1667, 0.4266], ["Si", 1.0, 0.5, 0.3845], ["Si", 0.1667, 0.8333, 0.3845], ["Si", 0.0, 0.0, 0.3845], ["Si", 0.1667, 0.3333, 0.3845], ["Si", 0.3333, 0.6667, 0.3845], ["Si", 0.3333, 0.1667, 0.3845], ["Si", 0.5, 0.5, 0.3845], ["Si", 0.6667, 0.8333, 0.3845], ["Si", 0.5, 1.0, 0.3845], ["Si", 0.6667, 0.3333, 0.3845], ["Si", 0.8333, 0.6667, 0.3845], ["Si", 0.8333, 0.1667, 0.3845], ["C", 0.1667, 0.6667, 0.3705], ["C", 0.3333, 0.0, 0.3705], ["C", 0.1667, 0.1667, 0.3705], ["C", 0.3333, 0.5, 0.3705], ["C", 0.5, 0.8333, 0.3705], ["C", 0.5, 0.3333, 0.3705], ["C", 0.6667, 0.6667, 0.3705], ["C", 0.8333, 0.0, 0.3705], ["C", 0.6667, 0.1667, 0.3705], ["C", 0.8333, 0.5, 0.3705], ["C", 0.0, 0.8333, 0.3705], ["C", 0.0, 0.3333, 0.3705], ["H", 0.1667, 0.6667, 0.3468], ["H", 0.3333, 0.0, 0.3468], ["H", 0.1667, 0.1667, 0.3468], ["H", 0.3333, 0.5, 0.3468], ["H", 0.5, 0.8333, 0.3468], ["H", 0.5, 0.3333, 0.3468], ["H", 0.6667, 0.6667, 0.3468], ["H", 0.8333, 0.0, 0.3468], ["H", 0.6667, 0.1667, 0.3468], ["H", 0.8333, 0.5, 0.3468], ["H", 0.0, 0.8333, 0.3468], ["H", 0.0, 0.3333, 0.3468], ["Si", 0.9983, 0.4979, 0.9994], ["Si", 0.1663, 0.8344, 1.0], ["Si", 0.9968, 0.9974, 0.0004], ["Si", 0.1657, 0.3317, 0.0004], ["Si", 0.3338, 0.6669, 0.0013], ["Si", 0.3351, 0.1664, 0.9998], ["Si", 0.5027, 0.5013, 0.001], ["Si", 0.6664, 0.8333, 0.0007], ["Si", 0.4995, 0.9999, 0.0005], ["Si", 0.665, 0.3277, 0.9993], ["Si", 0.8288, 0.6614, 0.9984], ["Si", 0.8406, 0.1672, 0.9977], ["C", 0.1662, 0.6662, 0.0131], ["C", 0.3337, 0.001, 0.0143], ["C", 0.1666, 0.1649, 0.0134], ["C", 0.3338, 0.4991, 0.0137], ["C", 0.4988, 0.8326, 0.0148], ["C", 0.5002, 0.3334, 0.0136], ["C", 0.6668, 0.6666, 0.0141], ["C", 0.8334, 0.9995, 0.0138], ["C", 0.6705, 0.1648, 0.013], ["C", 0.8316, 0.4971, 0.0131], ["C", 0.9965, 0.83, 0.0132], ["C", 0.0014, 0.3337, 0.0139], ["Si", 0.1665, 0.6667, 0.0555], ["Si", 0.3334, 0.0004, 0.0559], ["Si", 0.1666, 0.1661, 0.0556], ["Si", 0.3333, 0.4998, 0.056], ["Si", 0.4997, 0.8333, 0.0562], ["Si", 0.5, 0.3332, 0.0557], ["Si", 0.667, 0.6666, 0.0558], ["Si", 0.8332, 0.0001, 0.0556], ["Si", 0.6682, 0.1664, 0.0552], ["Si", 0.8328, 0.4993, 0.0552], ["Si", 0.9987, 0.8323, 0.0554], ["Si", 0.9997, 0.3331, 0.0556], ["C", 0.1667, 0.5, 0.0697], ["C", 0.3333, 0.8333, 0.0697], ["C", 0.1667, 1.0, 0.0697], ["C", 0.3333, 0.3333, 0.0697], ["C", 0.5, 0.6667, 0.0697], ["C", 0.5, 0.1667, 0.0697], ["C", 0.6667, 0.5, 0.0697], ["C", 0.8333, 0.8333, 0.0697], ["C", 0.6667, 1.0, 0.0697], ["C", 0.8333, 0.3333, 0.0697], ["C", 0.0, 0.6667, 0.0697], ["C", 0.0, 0.1667, 0.0697], ["Si", 0.1667, 0.5, 0.1117], ["Si", 0.3333, 0.8333, 0.1117], ["Si", 0.1667, 1.0, 0.1117], ["Si", 0.3333, 0.3333, 0.1117], ["Si", 0.5, 0.6667, 0.1117], ["Si", 0.5, 0.1667, 0.1117], ["Si", 0.6667, 0.5, 0.1117], ["Si", 0.8333, 0.8333, 0.1117], ["Si", 0.6667, 1.0, 0.1117], ["Si", 0.8333, 0.3333, 0.1117], ["Si", 0.0, 0.6667, 0.1117], ["Si", 0.0, 0.1667, 0.1117], ["C", 0.1667, 0.6667, 0.1257], ["C", 0.3333, 0.0, 0.1257], ["C", 0.1667, 0.1667, 0.1257], ["C", 0.3333, 0.5, 0.1257], ["C", 0.5, 0.8333, 0.1257], ["C", 0.5, 0.3333, 0.1257], ["C", 0.6667, 0.6667, 0.1257], ["C", 0.8333, 0.0, 0.1257], ["C", 0.6667, 0.1667, 0.1257], ["C", 0.8333, 0.5, 0.1257], ["C", 0.0, 0.8333, 0.1257], ["C", 0.0, 0.3333, 0.1257], ["Si", 0.1667, 0.6667, 0.1676], ["Si", 0.3333, 0.0, 0.1676], ["Si", 0.1667, 0.1667, 0.1676], ["Si", 0.3333, 0.5, 0.1676], ["Si", 0.5, 0.8333, 0.1676], ["Si", 0.5, 0.3333, 0.1676], ["Si", 0.6667, 0.6667, 0.1676], ["Si", 0.8333, 0.0, 0.1676], ["Si", 0.6667, 0.1667, 0.1676], ["Si", 0.8333, 0.5, 0.1676], ["Si", 0.0, 0.8333, 0.1676], ["Si", 0.0, 0.3333, 0.1676], ["C", 1.0, 0.5, 0.1814], ["C", 0.1667, 0.8333, 0.1814], ["C", 0.0, 0.0, 0.1814], ["C", 0.1667, 0.3333, 0.1814], ["C", 0.3333, 0.6667, 0.1814], ["C", 0.3333, 0.1667, 0.1814], ["C", 0.5, 0.5, 0.1814], ["C", 0.6667, 0.8333, 0.1814], ["C", 0.5, 1.0, 0.1814], ["C", 0.6667, 0.3333, 0.1814], ["C", 0.8333, 0.6667, 0.1814], ["C", 0.8333, 0.1667, 0.1814], ["Si", 1.0, 0.5, 0.2234], ["Si", 0.1667, 0.8333, 0.2234], ["Si", 0.0, 0.0, 0.2234], ["Si", 0.1667, 0.3333, 0.2234], ["Si", 0.3333, 0.6667, 0.2234], ["Si", 0.3333, 0.1667, 0.2234], ["Si", 0.5, 0.5, 0.2234], ["Si", 0.6667, 0.8333, 0.2234], ["Si", 0.5, 1.0, 0.2234], ["Si", 0.6667, 0.3333, 0.2234], ["Si", 0.8333, 0.6667, 0.2234], ["Si", 0.8333, 0.1667, 0.2234], ["C", 0.1667, 0.6667, 0.2374], ["C", 0.3333, 0.0, 0.2374], ["C", 0.1667, 0.1667, 0.2374], ["C", 0.3333, 0.5, 0.2374], ["C", 0.5, 0.8333, 0.2374], ["C", 0.5, 0.3333, 0.2374], ["C", 0.6667, 0.6667, 0.2374], ["C", 0.8333, 0.0, 0.2374], ["C", 0.6667, 0.1667, 0.2374], ["C", 0.8333, 0.5, 0.2374], ["C", 0.0, 0.8333, 0.2374], ["C", 0.0, 0.3333, 0.2374], ["H", 0.1667, 0.6667, 0.2612], ["H", 0.3333, 0.0, 0.2612], ["H", 0.1667, 0.1667, 0.2612], ["H", 0.3333, 0.5, 0.2612], ["H", 0.5, 0.8333, 0.2612], ["H", 0.5, 0.3333, 0.2612], ["H", 0.6667, 0.6667, 0.2612], ["H", 0.8333, 0.0, 0.2612], ["H", 0.6667, 0.1667, 0.2612], ["H", 0.8333, 0.5, 0.2612], ["H", 0.0, 0.8333, 0.2612], ["H", 0.0, 0.3333, 0.2612], ["O", 0.9845, 0.4857, 0.647], ["O", 0.6779, 0.3025, 0.7472], ["O", 0.9589, 0.4899, 0.8113], ["O", 0.501, 0.5833, 0.8349], ["O", 0.7251, 0.4123, 0.8508], ["Al", 0.8019, 0.1144, 0.7862], ["O", 0.9456, 0.6943, 0.6967], ["O", 0.4856, 0.9941, 0.6442], ["O", 0.8787, 0.9015, 0.6899], ["O", 0.6006, 0.4177, 0.9167], ["O", 0.1428, 0.1223, 0.9179], ["Al", 0.5277, 0.6366, 0.7499], ["O", 0.1696, 0.8403, 0.6449], ["O", 0.4918, 0.9845, 0.9645], ["Al", 0.8342, 0.1911, 0.892], ["O", 0.3499, 0.8849, 0.865], ["Ga", 0.8083, 0.0071, 0.6684], ["Al", 0.1562, 0.2469, 0.7813], ["Al", 0.6654, 0.7675, 0.8252], ["O", 0.0198, 0.3019, 0.9121], ["Al", 0.3179, 0.0223, 0.7077], ["O", 0.163, 0.2499, 0.7418], ["O", 0.6761, 0.8702, 0.8584], ["O", 0.3038, 0.4022, 0.7988], ["O", 0.1677, 0.092, 0.7917], ["O", 0.6432, 0.307, 0.9638], ["O", 0.3021, 0.6851, 0.815], ["O", 0.8622, 0.361, 0.6921], ["Al", 0.3426, 0.8873, 0.7677], ["Ga", 0.8268, 0.7653, 0.7192], ["O", 0.6545, 0.1022, 0.8732], ["O", 0.3434, 0.5767, 0.7405], ["Ga", 0.838, 0.3103, 0.7322], ["Al", 0.967, 0.4254, 0.9293], ["O", 0.4686, 0.2515, 0.8147], ["Ga", 0.006, 0.8441, 0.6675], ["Ga", 0.6395, 0.9561, 0.73], ["O", 0.095, 0.5701, 0.9042], ["O", 0.9977, 0.1765, 0.6876], ["Al", 0.1821, 0.577, 0.7315], ["O", 0.5136, 0.9279, 0.7589], ["O", 0.5139, 0.4828, 0.6443], ["O", 0.1403, 0.3248, 0.6443], ["Al", 0.3225, 0.5423, 0.8256], ["Ga", 0.9931, 0.3494, 0.8277], ["O", 0.8049, 0.6458, 0.9626], ["O", 0.4755, 0.4504, 0.7402], ["O", 0.2744, 0.9864, 0.7469], ["O", 0.1657, 0.8443, 0.9642], ["Ga", 0.1752, 0.4564, 0.8902], ["Al", 0.069, 0.7126, 0.8903], ["Al", 0.502, 0.2473, 0.9386], ["Al", 0.7225, 0.0476, 0.842], ["Al", 0.296, 0.0944, 0.8179], ["O", 0.3192, 0.8644, 0.6978], ["Al", 0.7817, 0.6548, 0.7849], ["O", 0.8747, 0.1747, 0.9621], ["O", 0.8746, 0.6147, 0.8869], ["O", 0.6496, 0.3125, 0.6452], ["Al", 0.2581, 0.7994, 0.834], ["O", 0.2933, 0.9311, 0.8043], ["O", 0.3291, 0.689, 0.6447], ["Al", 0.0338, 0.594, 0.7783], ["O", 0.6516, 0.8318, 0.9649], ["O", 0.9826, 0.7311, 0.7817], ["O", 0.6812, 0.4685, 0.7958], ["Al", 0.2986, 0.4069, 0.7199], ["O", 0.0011, 0.0051, 0.9633], ["O", 0.8079, 0.1261, 0.7471], ["O", 0.9605, 0.9309, 0.7451], ["O", 0.0241, 0.0077, 0.643], ["Al", 0.6621, 0.5898, 0.9375], ["Al", 0.6857, 0.8617, 0.8984], ["Al", 0.021, 0.3593, 0.6725], ["O", 0.833, 0.0376, 0.909], ["O", 0.9973, 0.496, 0.9636], ["Al", 0.5054, 0.8412, 0.9503], ["O", 0.1705, 0.4415, 0.8493], ["Ga", 0.0379, 0.0817, 0.7177], ["O", 0.4791, 0.1723, 0.6918], ["O", 0.6644, 0.4626, 0.6906], ["O", 0.8986, 0.2016, 0.8543], ["Ga", 0.2337, 0.0684, 0.8896], ["O", 0.501, 0.5063, 0.9629], ["O", 0.3403, 0.164, 0.9624], ["O", 0.3373, 0.1903, 0.6432], ["O", 0.6497, 0.7863, 0.728], ["O", 0.826, 0.1688, 0.6448], ["O", 0.3412, 0.5009, 0.9073], ["Ga", 0.3308, 0.4926, 0.9466], ["O", 0.2013, 0.7093, 0.7591], ["Ga", 0.0997, 0.9247, 0.768], ["O", 0.9947, 0.2382, 0.7949], ["Ga", 0.4799, 0.9918, 0.8919], ["O", 0.2281, 0.0943, 0.8517], ["Al", 0.9869, 0.1352, 0.9364], ["O", 0.6154, 0.6747, 0.7855], ["O", 0.5276, 0.8692, 0.9122], ["Al", 0.6619, 0.315, 0.8162], ["Ga", 0.499, 0.4452, 0.8072], ["O", 0.8066, 0.3347, 0.9072], ["O", 0.1619, 0.032, 0.694], ["O", 0.6763, 0.709, 0.9112], ["O", 0.3335, 0.3271, 0.6894], ["Al", 0.8449, 0.5236, 0.674], ["Al", 0.3267, 0.8345, 0.6608], ["O", 0.7164, 0.1836, 0.8111], ["Ga", 0.1487, 0.9813, 0.9441], ["O", 0.1604, 0.4632, 0.7007], ["Al", 0.4941, 0.3425, 0.6689], ["O", 0.3524, 0.6688, 0.9634], ["O", 0.7381, 0.957, 0.8082], ["Ga", 0.6206, 0.1506, 0.6701], ["O", 0.6746, 0.0359, 0.6925], ["O", 0.0804, 0.7208, 0.8499], ["O", 0.6863, 0.8559, 0.6444], ["O", 0.1751, 0.3366, 0.9636], ["O", 0.1385, 0.8823, 0.9065], ["O", 0.7605, 0.6174, 0.7457], ["Al", 0.7311, 0.4325, 0.8906], ["O", 0.859, 0.6645, 0.6448], ["Ga", 0.1812, 0.1884, 0.6645], ["Ga", 0.879, 0.615, 0.844], ["Ga", 0.6322, 0.4275, 0.7309], ["O", 0.4252, 0.1205, 0.908], ["O", 0.8074, 0.7191, 0.824], ["O", 0.0039, 0.4672, 0.7492]]}, "definitions": "The barrier for holes is the channel's valence edge less the insulator's, and that for electrons is the insulator's conduction edge less the channel's. By our own rule, the glass's valence edge passes over one filled level for every 20 anions, which in oxides usually puts it 0.2 to 0.7 eV under the highest, and with nitrogen can put it further. Its conduction edge passes over up to as many empty levels that are spread over fewer than ten atoms.", "run_times": ["r²SCAN and HSE06 on the channel's crystal (8 atoms): 8 s on 16 vCPUs (Intel Xeon).", "melt, quench and vibrations of the glass with PET-MAD, 6 runs (125 atoms): 2,132 to 4,314 s each on 4 vCPUs (AMD EPYC).", "r²SCAN relaxation of the glass in the DFT code, 6 runs (125 atoms): 94 to 353 s each on 16 vCPUs (AMD EPYC, Intel Xeon).", "levels of the glass in the DFT code, once with HSE06 and twice with dielectric-dependent PBE0, 6 runs (125 atoms): 272 to 484 s each on 16 vCPUs (AMD EPYC, Intel Xeon).", "melt and quench of the insulator on the channel with PET-MAD, 10 runs (295 atoms): 726 to 2,389 s each on 16 vCPUs (AMD EPYC, Intel Xeon).", "r²SCAN relaxation of the stack in the DFT code, 10 runs (391 atoms): 190 to 354 s each on 16 vCPUs (Intel Xeon)."]}